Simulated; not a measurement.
{"formula": "MgAs4", "space_group": "P4_12_12", "property": "self-trapping of a carrier as a small polaron", "of": {"carrier": "hole"}, "method": {"name": "r²SCAN supercell at one k-point, searched from several distortions in PBEsol, with the carrier's self-interaction avoided by taking its energy from an orbital of the distorted, neutral cell and its forces from a run with a twentieth of it", "program": "VASP 6.6.1, with our DFT code for the permittivities", "known_error": "In 34 cases in oxides and halides, of which only three were free holes, it agreed with measurement on whether a carrier traps itself."}, "notes": ["A starting distortion around a single atom was calculated for As, and for no other element.", "The remaining notes are on the crystal's structure and ground state.", "The gap in r²SCAN is typically 20 to 30% too narrow, by our tests."], "structure": {"cell": {"a": 5.435, "c": 15.895}, "sites": [["Mg", "4a", 0.1974, 0.1974, 0], ["As", "8b", 0.0205, 0.9007, 0.1251], ["As", "8b", 0.0692, 0.676, 0.7975]], "relaxed_in": "r²SCAN", "starting_structure": "a measured one from the Crystallography Open Database"}, "values": {"trapping_energy_eV": 0.0}, "ground_state": {"method": "r²SCAN", "program": "our DFT code", "energy_above_hull_meV_per_atom": 0, "magnetic_order": "none"}, "notes_on_the_results": {"notes": ["The supercell has 80 atoms, and its images lie 10.9 Å apart. In that cell, at one mean-value k-point, away from Γ, VASP relaxed six starting distortions with PBEsol, in which none bound the hole, and then the likeliest of them with r²SCAN. In r²SCAN, at that k-point, the undistorted cell's highest filled orbital is 97% on As, counting only what lies within spheres about the atoms.", "No self-trapped hole was found. From the likeliest starting structure it spread too far to count as localised in both functionals, even when the forces that it exerts on the atoms were artificially increased. So the trapping energy is given as 0. A large polaron, wider than the cell, isn't ruled out."]}, "run_times": {"this_property": ["Our DFT code, r²SCAN single point (20 atoms, 18 k-points): 17 s on 4 vCPUs (Intel Xeon).", "Our DFT code, r²SCAN DFPT Γ-point phonons, permittivity and Born charges with their ground state (20 atoms, 50 k-points, further k-points of its own for the field's response): 3.2 min on 16 vCPUs (AMD EPYC)."]}}